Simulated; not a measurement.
{"formula": "Y2Pt2Ag", "space_group": "P4/mbm", "property": "relaxed structure and formation energy", "method": {"name": "r²SCAN", "program": "our DFT code", "known_error": "On alloys and other crystals with few anions or none in our tests, it missed measured formation enthalpies by 0.05 eV per atom and volumes by 1.5% on average. Its competing phases and elements may have used any of our builds. Put on one zero, their energies agreed within 0.13 meV per atom in nine of ten, but about one magnetic run in fifty ended in another state."}, "notes": ["A learned potential took the relaxation's first steps, and DFT finished it. No distortion of lower symmetry was looked for, except any that an order of spins or orbitals brings, so the crystal may be unstable against one.", "The values with spin–orbit coupling rest on a further run, with no atom moved. All the others leave it out. In our tests on six compounds, our DFT code and VASP differed by 0.01 eV per atom on average in the coupling's effect on the formation energy.", "The hull is built from a list of measured and predicted phases of these elements, in the same method. Most of those were relaxed by a learned potential and then loosely by DFT, which in a few left the potential's cell as it was.", "In our tests the cohesive energies of 22 transition metals missed by 0.4 eV per atom on average, and a compound carries its elements' errors in proportion.", "The states at the Fermi level are averaged over about 0.1 eV.", "The formation energy is relative to hcp Y (ferromagnetic in r²SCAN, unlike the real metal; the moments lower that metal by about 40 meV per Y atom), fcc Pt and fcc Ag.", "Our list of phases has no other structure of this formula, so none was compared."], "structure": {"cell": {"a": 7.654, "c": 3.669}, "sites": [["Y", "4g", 0.1672, 0.6672, 0], ["Pt", "4h", 0.3671, 0.8671, 0.5], ["Ag", "2b", 0, 0, 0.5]], "relaxed_in": "r²SCAN", "before_relaxation": {"source": "a calculated one from the Alexandria database", "space_group": "P4/mbm", "cell": {"a": 7.667, "c": 3.727}, "sites": [["Y", "4g", 0.1679, 0.6679, 0], ["Pt", "4h", 0.3679, 0.8679, 0.5], ["Ag", "2b", 0, 0, 0.5]]}}, "values": {"formation_energy_eV_per_atom": -1.044, "energy_above_hull_meV_per_atom": 37, "cohesive_energy_eV_per_atom": 5.54, "band_gap_eV": 0.0, "states_at_fermi_level_per_eV_per_atom": 0.52, "unenhanced_sommerfeld_coefficient_mJ_per_K2_per_mol_of_atoms": 1.22, "density_g_per_cm3": 10.44, "volume_Å3_per_atom": 21.49, "magnetic_order": "none", "formation_energy_with_spin_orbit_eV_per_atom": -1.011, "band_gap_with_spin_orbit_eV": 0.0, "states_at_fermi_level_with_spin_orbit_per_eV_per_atom": 0.55, "dimensions_of_bonding": 3, "is_polar": false, "nearest_neighbours_Å": {"Y–Pt": 2.84, "Pt–Ag": 2.99}, "neighbours": {"Y": "6 Pt (2 at 2.84 and 4 at 2.95 Å), 4 Ag at 3.39 Å and 3 Y (1 at 3.62 and 2 at 3.67 Å)", "Pt": "6 Y (2 at 2.84 and 4 at 2.95 Å), 1 Pt at 2.88 Å and 2 Ag at 2.99 Å", "Ag": "4 Pt at 2.99 Å, 8 Y at 3.39 Å and 2 Ag at 3.67 Å"}, "lowest_mixture_of_other_formulas": [{"formula": "YPt", "space_group": "Pnma", "share_of_atoms": 0.8, "formation_energy_eV_per_atom": -1.351, "structure_is_from": "the Materials Project"}, {"formula": "Ag", "share_of_atoms": 0.2}], "energy_above_that_mixture_meV_per_atom": 37}, "notes_on_the_results": {"notes": ["No lower state came from starting with parallel spins."]}, "run_times": {"relaxation_and_ground_state": ["The learned potential PET-MAD, first guess at the structure, which DFT may not use (10 atoms): 14 s on 4 vCPUs (AMD EPYC).", "Our DFT code, r²SCAN single point, 5 runs (10 atoms): from 9 s (54 k-points, spin-polarised) to 20 s (400 k-points) on 4 vCPUs (AMD EPYC), summing to 70 s.", "Our DFT code, r²SCAN relaxation (10 atoms, 180 k-points, 5 steps): 7 s on 16 vCPUs (AMD EPYC).", "Our DFT code, r²SCAN single point with band energies (10 atoms, 275 k-points, bands at 128 k-points): 11 s on 16 vCPUs (AMD EPYC).", "Our DFT code, r²SCAN single point with density of states (10 atoms, 108 k-points, 864-point k-mesh for the density of states): 23 s on 4 vCPUs (AMD EPYC).", "Our DFT code, r²SCAN+SOC single point with density of states (10 atoms, 108 k-points, 864-point k-mesh for the density of states): 26 s on 16 vCPUs (AMD EPYC).", "Together these used 19 vCPU-minutes."]}}